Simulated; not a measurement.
{"formula": "Hf4FeGa3", "space_group": "Pmm2", "property": "altermagnetism and spin splitting", "method": {"name": "r²SCAN", "program": "dft", "known_error": "Its classing of a given order agreed with a second analysis for all 137 antiferromagnets in our tests, so it is as sure as the calculated order and structure."}, "notes": ["These values belong to the calculated collinear order, which may well not be the real one, and another order would have others.", "The values leave out spin–orbit coupling.", "The remaining notes are on the crystal's structure and ground state.", "r²SCAN puts the magnetic metals Cr, Fe and Co too low in energy beside many of their compounds, so one that has been made can seem unstable, most of all where that element is among its competing phases.", "r²SCAN can give a metal moments that are too large, or that the real one lacks, and can choose the wrong order."], "structure": {"cell": {"a": 3.724, "b": 3.843, "c": 10.087}, "sites": [["Hf", "1a", 0, 0, 0], ["Hf", "1b", 0, 0.5, 0.3047], ["Hf", "1c", 0.5, 0, 0.5145], ["Hf", "1d", 0.5, 0.5, 0.7963], ["Fe", "1a", 0, 0, 0.7405], ["Ga", "1b", 0, 0.5, 0.579], ["Ga", "1c", 0.5, 0, 0.2351], ["Ga", "1d", 0.5, 0.5, 0.0778]], "relaxed_in": "r²SCAN", "starting_structure": "a calculated one from the Alexandria database"}, "values": {"is_altermagnet": false, "largest_spin_moment_within_a_sphere_μB": 1.96}, "ground_state": {"method": "r²SCAN", "program": "dft", "energy_above_hull_meV_per_atom": 92, "magnetic_order": "antiferromagnetic"}, "notes_on_the_results": {"notes": ["In the calculated order, spins are parallel out to 3.72 Å, and opposed in all of the Fe–Fe pairs at 3.84 Å and in all at 5.35 Å. The real crystal's pattern can be another.", "It isn't an altermagnet, since a translation takes one spin's atoms to the other's, which makes the two spins' bands the same at every k-point. None of the orders that were searched is one."]}}